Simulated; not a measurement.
{"formula": "La3FeInS7", "space_group": "P6_3", "property": "surface energy and band edges", "of": {"face": "(0 0 0 1)", "terminations": ["FeS, with 3 La at 1.21 Å beneath it as cut", "In, with 3 S at 1.05 Å beneath it as cut"]}, "method": {"name": "r²SCAN on a slab, with HSE06 for the band edges that are marked so", "program": "dft"}, "notes": ["Those differ slightly, which adds to the error of any difference between the runs, and can by itself fail a check.", "The cut isn't flat, but goes round some atoms.", "The slab's two sides differ, so its energy and stress are their means, and any pair of numbers is in the order of the terminations.", "The slab is bare and stoichiometric. A learned potential (PET-OMat) chose its cut and starting positions, from which r²SCAN relaxed it, with its middle held.", "The remaining notes are on the crystal's structure and ground state.", "r²SCAN can choose the wrong magnetic order, or give one to a crystal that really has none."], "caution": "Some of these results are doubtful; see the notes after them.", "values": {"mean_surface_energy_J_per_m2": null, "ionisation_energy_eV": null, "electron_affinity_eV": null}, "structure": {"cell": {"a": 10.179, "c": 6.337}, "sites": [["La", "6c", 0.1497, 0.3737, 0], ["Fe", "2a", 0, 0, 0.3109], ["In", "2b", "1/3", "2/3", 0.4275], ["S", "2b", "1/3", "2/3", 0.8067], ["S", "6c", 0.0829, 0.5683, 0.2613], ["S", "6c", 0.0939, 0.2268, 0.5722]], "relaxed_in": "r²SCAN", "starting_structure": "a measured one from the Crystallography Open Database", "slab": {"atoms": 144, "thickness_A": 19.0, "surface_cell": {"a": 10.13, "b": 17.72, "gamma": 90.3}}}, "ground_state": {"method": "r²SCAN", "program": "dft", "energy_above_hull_meV_per_atom": 13, "magnetic_order": "antiferromagnetic", "kind_of_order_is_decided_in_this_method": false}, "notes_on_the_results": {"notes": ["The slab, or the cell that it's set against, may not have kept the crystal's state of spins and orbitals, since the slab has under a quarter of that cell's gap. So its figures are unreliable, and none is given as a value.", "The cut breaks 6.7 La–S (3.01 to 3.12 Å), 3.3 Fe–S (2.50 to 2.55 Å) and 2.2 In–S (2.40 Å) bonds per nm², besides 2.2 La–S (3.84 to 3.85 Å) contacts, for the two new faces together.", "The remaining notes are on the crystal's structure and ground state.", "The magnetic order is undecided, since the states that were compared may fill their orbitals differently.", "A distortion to a lower symmetry strains the crystal by up to 0.6% and shifts atoms by up to 0.04 Å, which is averaged out in the structure that is given.", "Without a U, the gap in r²SCAN of a compound with moments on an open d shell can be several times too narrow."], "on_the_method": {"known_error": "None applies, since it gives no value."}}, "run_times": {"this_property": ["The learned potential PET-OMat, first guess at the structure, which DFT may not use (48 atoms): 11 s on 4 vCPUs (Intel Xeon).", "The learned potential PET-OMat, screening and relaxations of candidate slabs, 7 runs: from 8 s (at most 96 atoms) to 9.5 min (at most 200 atoms, 7 faces) on 16 vCPUs, summing to 26 min.", "r²SCAN single point, 6 runs (spin-polarised, cell with vacuum): from 12 min (240 atoms, 4 k-points) to 69 min (192 atoms, 15 k-points) on 32 vCPUs, summing to 2.9 h.", "r²SCAN single point, 5 runs (48 atoms, spin-polarised): from 1.8 min (36 k-points) to 2.9 min (15 k-points, cell with vacuum) on 16 vCPUs (AMD EPYC), summing to 12 min.", "r²SCAN single point, out of memory, 2 runs (240 atoms, 16 k-points, spin-polarised, cell with vacuum): 24 to 25 s each on 16 vCPUs (AMD EPYC).", "r²SCAN relaxation in a fixed cell, 2 runs (48 atoms, 12 k-points, spin-polarised, cell with vacuum): 3.2 min (6 steps) and 3.9 min (5 steps) on 16 vCPUs (AMD EPYC).", "r²SCAN relaxation in a fixed cell (96 atoms, 12 k-points, spin-polarised, cell with vacuum, 6 steps): 4.1 h on 16 vCPUs (AMD EPYC).", "r²SCAN single point (96 atoms, 15 k-points, spin-polarised, cell with vacuum): 2.3 h on 16 vCPUs (AMD EPYC).", "r²SCAN single point (48 atoms, 195 k-points, spin-polarised): 54 min on 32 vCPUs (AMD EPYC).", "r²SCAN single point with band energies (96 atoms, 15 k-points, bands at 17 k-points, spin-polarised, cell with vacuum): 15 min on 16 vCPUs (AMD EPYC).", "r²SCAN single point with band energies (144 atoms, 24 k-points, bands at 14 k-points, spin-polarised, cell with vacuum): 29 min on 32 vCPUs (Intel Xeon).", "HSE06 single point with band energies (24 atoms, 12 k-points, bands at 1 k-point, spin-polarised): 80 s on 32 vCPUs (AMD EPYC).", "r²SCAN single point with band energies, 2 runs (24 atoms, bands at 1 k-point, spin-polarised): 35 s (12 k-points) and 71 s (45 k-points) on 16 vCPUs (AMD EPYC).", "r²SCAN single point, 6 runs (spin-polarised): from 62 s (48 atoms, 6 k-points, cell with vacuum) to 13 min (144 atoms, 6 k-points, cell with vacuum) on 16 vCPUs (AMD EPYC), summing to 33 min.", "r²SCAN single point, 4 runs (spin-polarised): from 7.9 min (48 atoms, 264 k-points) to 34 min (144 atoms, 24 k-points, cell with vacuum) on 32 vCPUs, summing to 86 min.", "HSE06 single point (48 atoms, 6 k-points, spin-polarised, cell with vacuum): 9.9 min on 16 vCPUs (AMD EPYC).", "HSE06 single point (96 atoms, 4 k-points, spin-polarised, cell with vacuum): 25 min on 32 vCPUs (Intel Xeon).", "r²SCAN relaxation in a fixed cell, with its SCF unconverged, 2 runs (96 atoms, 12 k-points, spin-polarised, cell with vacuum, 1 step): 6.6 to 12 h each on 16 vCPUs (AMD EPYC).", "r²SCAN relaxation in a fixed cell, out of memory (96 atoms, 12 k-points, spin-polarised, cell with vacuum): 10 s on 32 vCPUs (AMD EPYC).", "r²SCAN relaxation in a fixed cell (96 atoms, 6 k-points, spin-polarised, cell with vacuum, 7 steps): 9.6 min on 16 vCPUs (AMD EPYC).", "r²SCAN relaxation in a fixed cell, 2 runs (144 atoms, spin-polarised, cell with vacuum): 14 min (6 k-points, 8 steps) and 21 min (12 k-points, 5 steps) on 32 vCPUs.", "Together these used 649 vCPU-hours.", "These runs were for 8 cuts of its faces together."]}}